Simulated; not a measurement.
{"formula": "RbTlFe2Cl8", "space_group": "C2/m", "property": "orbital make-up of the electronic states", "method": {"name": "r²SCAN+U+rVV10 (U = 2.5 eV on Fe), with Löwdin's projections of the states", "program": "our DFT code", "known_error": "In our tests on eleven compounds of Cr to Ni, VASP's U, which acts on other orbitals than our DFT code's, gave the d states 1 to 9 points more of the valence edge, in one made the lowest empty state another band's, and moved the d states' centre up by up to 0.4 eV and the anion's p down by up to 0.6 in the five where those were compared, while another choice of orbitals often changes a share by 10 to 60% of itself."}, "notes": ["Our DFT code projects the states on free atoms' orbitals, made orthogonal by Löwdin's method, and our own script averages over energy, so counts and shares are approximate.", "A shell's centre is the mean energy of the middle 80% of its filled states, over all its element's atoms, and its marks are the means around their 10% and 90% points. Its count includes its share of the bonds, so a formally empty shell has one too.", "Energies are from the valence-band top, and states are counted down to −12 eV, or −17 for Rb 4p, Tl 6s, Tl 6p and Cl 3p. A shell may have gaps between its marks, so its centre is a mean and needn't be a level. Weight in a distant band can pull a mark far out, and the centre too.", "The U lowers the filled states of the shell that it acts on and raises the empty ones, so these figures depend on its size.", "The shares of the highest filled and the lowest empty state are means over any states that are degenerate with them. Those within 0.3 eV can differ, since a flatter band nearby can outweigh that state.", "The rest of the states lies in shells that aren't named, such as most elements' outer s, or in no orbital, as between the atoms. Most metals' empty p shells aren't projected on, so their neighbours' counts and shares take in part of that weight.", "These states are calculated without spin–orbit coupling, which would split Rb 4p and Tl 6p.", "The remaining notes are on the crystal's structure and ground state.", "In our tests on five chlorides and bromides, the gap in r²SCAN with a U was up to 1.5 eV too narrow.", "r²SCAN+U+rVV10 can choose the wrong magnetic order, or give one to a crystal that really has none."], "caution": "The crystal's structure or ground state is in some doubt; see the notes after the results.", "structure": {"cell": {"a": 9.901, "b": 7.129, "c": 10.463, "beta": 91.24}, "sites": [["Rb", "2a", 0, 0, 0], ["Tl", "2c", 0, 0, 0.5], ["Fe", "4i", 0.441, 0, 0.7452], ["Cl", "4i", 0.3245, 0, 0.5631], ["Cl", "4i", 0.3304, 0, 0.9263], ["Cl", "8j", 0.0736, 0.2501, 0.7463]], "relaxed_in": "r²SCAN+U+rVV10 (U = 2.5 eV on Fe)", "starting_structure": "a calculated one from the Alexandria database"}, "values": {"filled_shells": {"Rb 4p": {"electrons_per_atom": 6.0, "centre_eV": -8.73, "lower_mark_eV": -8.8, "upper_mark_eV": -8.7}, "Tl 6s": {"electrons_per_atom": 2.0, "centre_eV": -2.56, "lower_mark_eV": -4.0, "upper_mark_eV": -0.1}, "Tl 6p": {"electrons_per_atom": 0.7, "centre_eV": null, "lower_mark_eV": null, "upper_mark_eV": -1.0}, "Fe 3d": {"electrons_per_atom": 5.8, "centre_eV": -5.33, "lower_mark_eV": -6.0, "upper_mark_eV": -1.5}, "Cl 3p": {"electrons_per_atom": 5.5, "centre_eV": -1.52, "lower_mark_eV": -3.2, "upper_mark_eV": -0.5}}, "shares_within_0.3_eV_of_the_valence_band_top_percent": {"Cl 3p": 74, "Tl 6s": 20, "Fe 3d": 5, "the rest": 1}, "shares_within_0.3_eV_of_the_conduction_band_bottom_percent": {"Fe 3d": 78, "Cl 3p": 18, "Tl 6p": 1, "the rest": 3}, "shares_of_the_highest_filled_state_percent": {"Cl 3p": 77, "Tl 6s": 17, "Fe 3d": 5, "the rest": 1}, "shares_of_the_lowest_empty_state_percent": {"Fe 3d": 87, "Cl 3p": 10, "Tl 6p": 1, "the rest": 2}}, "ground_state": {"method": "r²SCAN+U+rVV10", "program": "our DFT code", "energy_above_hull_meV_per_atom": 26, "magnetic_order": "antiferromagnetic"}, "notes_on_the_results": {"notes": ["Part of Tl 6p lies far down, among the s bands, which pull its lower mark down to −14.2 eV, and can pull its centre too, which comes out at −4.83 eV, so neither is given as a value.", "The highest energy at which Rb 4p holds most of the states is −8.69 eV, and the next band begins 2.60 eV above that.", "The remaining notes are on the crystal's structure and ground state.", "The crystal's relaxation moved far from the starting structure."]}, "run_times": {"this_property": ["Our DFT code, r²SCAN+U+rVV10 single point with density of states (24 atoms, 45 k-points, 300-point k-mesh for the density of states, spin-polarised): 3.8 min on 16 vCPUs (Intel Xeon)."]}}